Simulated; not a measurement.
{"formula": "BaCa(BO3)F", "space_group": "Cm", "property": "band gap under pressure", "method": {"name": "r²SCAN, from cells of slightly less and more volume with the shape and atoms relaxed, at 0 K", "program": "dft", "known_error": "In our tests of r²SCAN on nine mostly stiff crystals without moments, the gap's dE/d ln V was on average 1.0 eV from the measured one and its dE/dP 7 meV per GPa, though a soft crystal's error per GPa can be many times that."}, "notes": ["The remaining notes are on the crystal's structure and ground state.", "The gap in r²SCAN is typically 20 to 30% too narrow, by our tests."], "values": {"gap_slope_with_pressure_meV_per_GPa": 48.8, "gap_slope_with_log_volume_eV": -3.79, "least_direct_gap_slope_with_log_volume_eV": -4.15, "hydrostatic_bulk_modulus_GPa": 77.7}, "structure": {"cell": {"a": 8.765, "b": 15.895, "c": 4.416, "beta": 90.7}, "sites": [["Ba", "2a", 0, 0, 0], ["Ba", "4b", 0.0787, 0.3493, 0.9376], ["Ca", "2a", 0.3355, 0, 0.4915], ["Ca", "4b", 0.4087, 0.3056, 0.438], ["B", "2a", 0.7094, 0, 0.4642], ["B", "4b", 0.2192, 0.1629, 0.4529], ["O", "2a", 0.5911, 0, 0.6681], ["O", "4b", 0.1203, 0.0951, 0.4675], ["O", "4b", 0.1611, 0.244, 0.4469], ["O", "4b", 0.2696, 0.4252, 0.3634], ["O", "4b", 0.3756, 0.1508, 0.445], ["F", "2a", 0.3102, 0, 0.9904], ["F", "4b", 0.4001, 0.3069, 0.9365]], "relaxed_in": "r²SCAN", "starting_structure": "a calculated one from the Alexandria database"}, "ground_state": {"method": "r²SCAN", "program": "dft", "energy_above_hull_meV_per_atom": 7, "band_gap_eV": 4.53, "magnetic_order": "none"}, "notes_on_the_results": {"notes": ["With 2% less and more volume (steps of 0.02 in ln V), and the shape and atoms relaxed, the pressure changes by +1.63 and −1.47 GPa, which is a bulk modulus of 77.7 GPa. Each 1% of volume changes a by 0.36%, b by 0.26% and c by 0.38%, and the angles too.", "The r²SCAN gap changes by +77 meV when squeezed and by −74 meV when stretched, so dE/d ln V is −3.79 eV and dE/dP is 48.8 meV per GPa.", "The least direct gap changes by +85 meV when squeezed and by −81 meV when stretched, so its dE/d ln V is −4.15 eV and its dE/dP is 53.5 meV per GPa."]}, "run_times": {"this_property": ["r²SCAN relaxation in a fixed cell, 7 runs (21 atoms, 144 k-points): from 26 s (3 steps) to 49 s (5 steps) on 16 vCPUs (AMD EPYC), summing to 4.6 min.", "r²SCAN single point with band energies, 3 runs (21 atoms, 32 k-points, bands at 41 k-points): 15 to 17 s each on 16 vCPUs (AMD EPYC), summing to 47 s.", "Together these used 87 vCPU-minutes."]}}